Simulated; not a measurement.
{"formula": "C7H9ClN4O2", "space_group": "P-1", "property": "relaxed structure and formation energy", "method": {"name": "r²SCAN+rVV10", "program": "dft", "known_error": "On molecular and organic crystals with hydrogen in our tests, none with a Hubbard U, it put 14 formation energies 0.1 eV per atom below their measured enthalpies, and made volumes 5% too small, on average. Its competing phases and elements may have used any of our builds. Put on one zero, their energies agreed within 0.13 meV per atom in nine of ten, but about one magnetic run in fifty ended in another state."}, "notes": ["The hull is built from a list of measured and predicted phases of these elements, in the same method. Most of those were relaxed by a learned potential and then loosely by DFT, which in a few left the potential's cell as it was.", "The formation energy leaves out zero-point energy, which matters with so much hydrogen.", "The cohesive energy is relative to free atoms, and not to free molecules.", "An organic compound can lie far above the hull and still keep, since its bonds change only over high barriers.", "The groups are judged by their atoms' distances, and leave out bonds to metals.", "A label such as C1 counts that element's sites, in the structure's order.", "The formation energy is relative to graphite, H₂ molecules, O₂ molecules, N₂ molecules and Cl₂ molecules.", "Our list of phases has no other structure of this formula, so none was compared.", "In a crystal of molecules, the gap in r²SCAN+rVV10 was typically 35 to 45% narrower than by G₀W₀ in our tests."], "values": {"formation_energy_eV_per_atom": -0.119, "energy_above_hull_meV_per_atom": 391, "cohesive_energy_eV_per_atom": 4.52, "band_gap_eV": 2.29, "gap_is_direct": true, "least_direct_gap_eV": 2.29, "density_g_per_cm3": 1.68, "volume_Å3_per_atom": 9.31, "magnetic_order": "none", "covalent_groups_of_non_metals_per_formula_unit": {"C7H9ClN4O2": 1}, "dimensions_of_bonding": 0, "is_polar": false, "nearest_neighbours_Å": {"C–H": 1.09, "O–N": 1.23, "C–N": 1.3, "C–C": 1.4, "C–Cl": 1.73}, "neighbours": {"C1": "3 H at 1.09 Å and 1 N at 1.46 Å", "C2": "1 H at 1.09 Å, 1 N at 1.31 Å and 1 C at 1.40 Å (N–C–C 123°)", "C3": "2 C at 1.40 and 1.41 Å and 1 N at 1.43 Å", "C4": "2 H at 1.09 Å (109° apart), 1 N at 1.46 Å and 1 C at 1.52 Å (N–C–C 110°)", "C5": "3 N (1 at 1.33 and 2 at 1.36 Å)", "C6": "1 N at 1.30 Å, 1 C at 1.41 Å (N–C–C 122°) and 1 Cl at 1.73 Å", "C7": "3 H at 1.09 Å and 1 C at 1.52 Å", "H1, H2, H3, H4, H5, H6, H7, H8 and H9": "1 C at 1.09 Å", "O1 and O2": "1 N at 1.23 to 1.24 Å", "N1": "2 O at 1.23 and 1.24 Å (123° apart) and 1 C at 1.43 Å", "N2": "3 C (1 at 1.33 and 2 at 1.46 Å)", "N3 and N4": "2 C at 1.30 to 1.36 Å (116 to 118° apart)", "Cl": "1 C at 1.73 Å"}, "lowest_mixture_of_other_formulas": [{"formula": "NH4CH2O2N", "space_group": "Ibam", "share_of_atoms": 0.299, "formation_energy_eV_per_atom": -0.731, "structure_is_from": "the Materials Project"}, {"formula": "C", "share_of_atoms": 0.266}, {"formula": "NH4Cl", "space_group": "P-43m", "share_of_atoms": 0.261, "formation_energy_eV_per_atom": -0.706, "structure_is_from": "the Materials Project"}, {"formula": "NH4HCO3", "space_group": "Pccn", "share_of_atoms": 0.109, "formation_energy_eV_per_atom": -0.965, "structure_is_from": "the Materials Project"}, {"formula": "N2", "space_group": "P4_2/mnm", "share_of_atoms": 0.065, "formation_energy_eV_per_atom": -0.047, "structure_is_from": "the Materials Project"}], "energy_above_that_mixture_meV_per_atom": 391}, "measured": ["Measured at 120 K: a = 6.086 Å, b = 7.943 Å, c = 10.305 Å, α = 99.74°, β = 106.98° and γ = 100.83° (Lee et al., The Journal of organic chemistry, 2015; COD 4031293). The relaxed volume is 5.7% smaller. In the measured cell, the relaxed fractional coordinates put every atom but H within 0.15 Å of its measured place, and every H within 0.30 Å. A measured place of H is often rough, above all where it was found with X-rays, which hardly see H and put it too near the atom that it is bonded to.", "Measured: volume 9.88 Å³/atom (120 K, diffraction)."], "structure": {"cell": {"a": 5.806, "b": 7.671, "c": 10.325, "alpha": 97.06, "beta": 107.61, "gamma": 97.24}, "sites": [["C", "2i", 0.0331, 0.2315, 0.1894], ["C", "2i", 0.2103, 0.6459, 0.4571], ["C", "2i", 0.3168, 0.7356, 0.373], ["C", "2i", 0.4033, 0.3734, 0.143], ["C", "2i", 0.4272, 0.2934, 0.3685], ["C", "2i", 0.4329, 0.1903, 0.5675], ["C", "2i", 0.4245, 0.2169, 0.044], ["H", "2i", 0.0445, 0.7302, 0.9105], ["H", "2i", 0.06, 0.7191, 0.7401], ["H", "2i", 0.0088, 0.0864, 0.1771], ["H", "2i", 0.0172, 0.586, 0.4154], ["H", "2i", 0.2434, 0.1398, 0.9858], ["H", "2i", 0.2831, 0.4563, 0.086], ["H", "2i", 0.4184, 0.5452, 0.8006], ["H", "2i", 0.4644, 0.8712, 0.8999], ["H", "2i", 0.4923, 0.7359, 0.0296], ["O", "2i", 0.0209, 0.375, 0.8141], ["O", "2i", 0.2288, 0.8528, 0.1727], ["N", "2i", 0.1672, 0.7387, 0.2358], ["N", "2i", 0.2928, 0.309, 0.242], ["N", "2i", 0.3083, 0.2051, 0.4424], ["N", "2i", 0.3309, 0.6315, 0.5839], ["Cl", "2i", 0.2667, 0.0804, 0.6553]], "relaxed_in": "r²SCAN+rVV10", "before_relaxation": {"source": "a measured one from the Crystallography Open Database", "space_group": "P-1", "cell": {"a": 6.086, "b": 7.943, "c": 10.305, "alpha": 99.74, "beta": 106.98, "gamma": 100.83}, "sites": [["C", "2i", 0.0524, 0.2326, 0.1981], ["C", "2i", 0.2018, 0.653, 0.452], ["C", "2i", 0.3101, 0.7386, 0.3703], ["C", "2i", 0.4216, 0.3784, 0.1571], ["C", "2i", 0.4405, 0.293, 0.377], ["C", "2i", 0.4442, 0.193, 0.5726], ["C", "2i", 0.4441, 0.2293, 0.0533], ["H", "2i", 0.0162, 0.7322, 0.8886], ["H", "2i", 0.0189, 0.7251, 0.7329], ["H", "2i", 0.0205, 0.1037, 0.1791], ["H", "2i", 0.035, 0.6035, 0.4156], ["H", "2i", 0.2858, 0.1545, 0.9969], ["H", "2i", 0.3247, 0.4491, 0.1064], ["H", "2i", 0.4189, 0.5433, 0.7884], ["H", "2i", 0.4611, 0.8412, 0.8964], ["H", "2i", 0.4779, 0.722, 0.0078], ["O", "2i", 0.0265, 0.3696, 0.8219], ["O", "2i", 0.2292, 0.8611, 0.1789], ["N", "2i", 0.1632, 0.7444, 0.2336], ["N", "2i", 0.3098, 0.3098, 0.253], ["N", "2i", 0.3193, 0.2074, 0.4492], ["N", "2i", 0.3198, 0.6376, 0.577], ["Cl", "2i", 0.2776, 0.0877, 0.6592]]}}, "notes_on_the_results": {"notes": ["DFT reaches this structure both by itself and after a learned potential has taken the relaxation's first steps. No distortion of lower symmetry was looked for, except any that an order of spins or orbitals brings, so the crystal may be unstable against one.", "Its volume ends 6% smaller than in the measured structure from which it began. The calculation leaves out thermal and zero-point expansion.", "The strongest bonds, judged by their lengths, form separate C₇H₉O₂N₄Cl groups, and the shortest contact between those is H–H at 2.27 Å. Between atoms other than H it is C–O at 3.08 Å.", "No moments survive from a start with parallel spins.", "The band gap is direct, at a point near k = (0.03, −0.35, 0.55). The valence bands are as high at a point near k = (−0.05, 0.45, 0.3), to within 0.01 eV. Here k is in the reciprocal axes of the conventional cell."]}, "run_times": {"relaxation_and_ground_state": ["The learned potential PET-MAD, first guess at the structure, which DFT may not use (46 atoms): 38 s on 4 vCPUs (AMD EPYC).", "r²SCAN+rVV10 single point, 2 runs (46 atoms, 24 k-points, spin-polarised): 11 s each on 16 vCPUs (AMD EPYC).", "r²SCAN+rVV10 relaxation, 5 runs (46 atoms): from 7 s (16 k-points, 2 steps) to 45 s (24 k-points, 16 steps) on 16 vCPUs (AMD EPYC), summing to 1.7 min.", "r²SCAN+rVV10 single point with band energies, 3 runs (46 atoms, 24 k-points): from 9 s (bands at 53 k-points) to 13 s (bands at 118 k-points) on 16 vCPUs (AMD EPYC), summing to 34 s.", "Together these used 45 vCPU-minutes."]}}